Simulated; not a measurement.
{"formula": "W3Te2Se4", "space_group": "P-6m2", "property": "piezoelectric response", "method": {"name": "r²SCAN+rVV10, from the Berry phases and stresses of strained cells, the Born charges and the vibrations at Γ, at 0 K, with the response to a field in r²SCAN", "program": "dft", "known_error": "In our tests of r²SCAN on three crystals like wurtzite, d₃₃ was 2 to 20% from the measured one, and a soft crystal's coefficients, or those whose electrons' and atoms' parts largely cancel, can be much further off."}, "notes": ["The coefficients are the independent ones of one domain, in Voigt's notation, with x along a and y in the plane of a and b. e is for a held strain, and d for a free crystal. Both change sign in the inverted crystal.", "The values leave out spin–orbit coupling.", "The remaining notes are on the crystal's structure and ground state.", "Without spin–orbit coupling, a narrow gap in r²SCAN+rVV10 of a compound of Sb, Te, Hg or Tl can be too wide as well as too narrow.", "With spin–orbit coupling a gap in r²SCAN+rVV10 is usually too narrow, so it needn't be nearer the real one than the gap without."], "caution": "Some of these results are doubtful; see the notes after them.", "values": {"largest_longitudinal_e_C_per_m2": null, "largest_longitudinal_d_pC_per_N": null, "largest_shear_d_pC_per_N": null, "size_of_hydrostatic_d_pC_per_N": null, "largest_longitudinal_g_mV_m_per_N": null, "largest_thickness_coupling_k2_percent": null, "largest_shear_thickness_coupling_k2_percent": null, "largest_clamped_film_e31f_C_per_m2": null, "largest_harvesting_figure_GPa": null, "e_C_per_m2": null, "d_pC_per_N": null}, "structure": {"cell": {"a": 3.373, "c": 20.91}, "sites": [["W", "1a", 0, 0, 0], ["W", "2h", "1/3", "2/3", 0.3295], ["Te", "2h", "1/3", "2/3", 0.0893], ["Se", "2g", 0, 0, 0.251], ["Se", "2g", 0, 0, 0.4079]], "relaxed_in": "r²SCAN+rVV10", "starting_structure": "a calculated one from the Alexandria database"}, "ground_state": {"method": "r²SCAN+rVV10", "program": "dft", "energy_above_hull_meV_per_atom": 50, "magnetic_order": "none"}, "notes_on_the_results": {"notes": ["No reliable coefficients were found. With the atoms free, the lowest eigenvalue of the elastic constants, which counts a shear's constant twice, is −156.5 GPa, and still −11.1 GPa with the vibrations and strains stiffened by their likely error, so in this method the structure is mechanically unstable. The lowest eigenvalue belongs to the strain ε₄, with x along a and y in the plane of a and b. What the strained cells gave in r²SCAN+rVV10 follows. Those numbers are for a cell that is held in this shape, and don't count as results. Elastic constants, with the atoms free and no field: C₁₁ = 177, C₁₂ = 34.1, C₁₃ = 8.7, C₃₃ = 41.9 and C₄₄ = −78.2 GPa. Piezoelectric stress coefficient, with x along a and y in the plane of a and b: e₂₂ = 0.07 C/m².", "The lowest vibration at Γ, at 6 cm⁻¹, is too near zero to tell whether the crystal would distort."]}, "run_times": {"this_property": ["r²SCAN+rVV10 finite-difference Γ-point phonons with their ground state (9 atoms, 162 k-points): 71 s on 16 vCPUs (Intel Xeon).", "r²SCAN DFPT permittivity and Born charges with their ground state (9 atoms, 162 k-points, further k-points of its own for the field's response): 37 s on 16 vCPUs (AMD EPYC).", "r²SCAN+rVV10 single point with Berry-phase polarisation, 3 runs (9 atoms, 588 k-points): 13 to 53 s each on 4 vCPUs, summing to 2.0 min.", "r²SCAN+rVV10 single point with Berry-phase polarisation, 2 runs (9 atoms, 588 k-points): 19 to 20 s each on 16 vCPUs (AMD EPYC).", "Together these used 47 vCPU-minutes."]}}